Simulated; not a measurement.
{"formula": "Ru5Al4Si", "space_group": "P4/mmm", "property": "Mössbauer parameters", "of": {"nucleus": "99Ru"}, "method": {"name": "r²SCAN", "program": "dft", "known_error": "In our tests its isomer shifts missed 11 measured ones by 0.06 mm/s on average, of a range of 1.9."}, "notes": ["The parameters are for atoms at rest. Velocities are for the γ ray of 89.4 keV. The coupling is eQVzz, for the excited level's tabulated quadrupole moment Q of +231 mb (Stone, IAEA, INDC(NDS)-0833, 2021). A site's number counts its element's sites in the structure's order.", "The isomer shift is against Ru metal, from the density at the nucleus by a straight line that is fitted to the measured shifts of 11 sites. Four of those are complex ions, which we calculated in salts of our own choice. We haven't compared this nucleus's calculated couplings with measured ones."], "structure": {"cell": {"a": 2.96, "c": 14.882}, "sites": [["Ru", "1a", 0, 0, 0], ["Ru", "2g", 0, 0, 0.202], ["Ru", "2g", 0, 0, 0.4065], ["Al", "2h", 0.5, 0.5, 0.1004], ["Al", "2h", 0.5, 0.5, 0.3006], ["Si", "1d", 0.5, 0.5, 0.5]], "relaxed_in": "r²SCAN", "starting_structure": "a calculated one from the Alexandria database"}, "values": {"sites": {"Ru1": {"isomer_shift_mm_per_s": -0.37, "quadrupole_coupling_mm_per_s": 0.06, "Vzz_1e21_V_per_m2": 0.84, "asymmetry": 0, "Vzz_axis": "along c"}, "Ru2": {"isomer_shift_mm_per_s": -0.38, "quadrupole_coupling_mm_per_s": 0.09, "Vzz_1e21_V_per_m2": 1.19, "asymmetry": 0, "Vzz_axis": "along c"}, "Ru3": {"isomer_shift_mm_per_s": -0.42, "quadrupole_coupling_mm_per_s": -0.15, "Vzz_1e21_V_per_m2": -1.92, "asymmetry": 0, "Vzz_axis": "along c (towards a neighbouring Ru)"}}, "mean_isomer_shift_mm_per_s": -0.39}, "ground_state": {"method": "r²SCAN", "program": "dft", "energy_above_hull_meV_per_atom": 13, "magnetic_order": "none"}, "notes_on_the_results": {"notes": ["By Löwdin's projections, Ru1's d orbitals hold 7.61 electrons, and dxy + dx²−y² − (dxz + dyz)/2 − dz² is −0.02, with z along the axis of Vzz; Ru2's d orbitals hold 7.63 electrons, and dxy + dx²−y² − (dxz + dyz)/2 − dz² is −0.02, with z along the axis of Vzz; Ru3's d orbitals hold 7.59 electrons, and dxy + dx²−y² − (dxz + dyz)/2 − dz² is −0.01, with z along the axis of Vzz. These counts move charge from anions to cations, so they compare only between sites with like neighbours, and to about 0.03 electron. A positive imbalance makes Vzz more positive, but uneven p orbitals, which aren't counted, often outweigh it."]}, "run_times": {"this_property": ["r²SCAN single point with electric field gradients (10 atoms, 3,136 k-points): 14 s on 16 vCPUs (AMD EPYC).", "r²SCAN single point with electric field gradients (10 atoms, 1,350 k-points): 26 s on 4 vCPUs (AMD EPYC).", "r²SCAN single point (10 atoms, 676 k-points): 19 s on 4 vCPUs (AMD EPYC).", "Together these used 6.7 vCPU-minutes."]}}